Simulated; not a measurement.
{"formula": "Sn2O(CO3)", "space_group": "P2_12_12_1", "property": "refractive index and optical absorption", "method": {"name": "r²SCAN by independent particles, moved to HSE06's gap, without excitons, local fields, phonons or spin–orbit coupling", "program": "dft", "known_error": "In our tests on 54 crystals with direct gaps over 1.2 eV, it missed the refractive index measured below the gap by 3% on average, while Abbe numbers were about a quarter too high, and absorption near the edge was often only half the measured."}, "notes": ["Local fields, which are strong in a molecule or a molecular ion, would lower the index most along its bonds, and can halve the birefringence, though they hardly changed a carbonate's.", "Coordinates of k are in the reciprocal axes of the conventional cell.", "The remaining notes are on the crystal's structure and ground state.", "The gap in r²SCAN is typically 20 to 30% too narrow, by our tests."], "caution": "Some of these results are doubtful; see the notes after them.", "values": {"refractive_index_at_long_wavelengths": 2.01, "electronic_permittivity": 4.03, "refractive_index_at_589_nm": 2.08, "refractive_index_at_589_nm_by_polarisation": {"along a": 2.13, "along b": 2.14, "along c": 1.98}, "birefringence_at_long_wavelengths": 0.139, "birefringence_at_589_nm": 0.161, "abbe_number": 18, "onset_of_direct_absorption_at_1_per_μm_eV": 4.33, "onset_above_band_gap_eV": 0.21, "onset_of_direct_absorption_at_10_per_μm_eV": 4.36, "direct_absorption_at_589_nm_per_μm": 0, "efficiency_of_an_ideal_solar_cell_0.5_μm_thick_by_direct_absorption_percent": 0.0}, "structure": {"cell": {"a": 5.262, "b": 9.082, "c": 9.61}, "sites": [["Sn", "4a", 0.1719, 0.0988, 0.5003], ["Sn", "4a", 0.1907, 0.6794, 0.7091], ["C", "4a", 0.2611, 0.3567, 0.7382], ["O", "4a", 0.0193, 0.5885, 0.2129], ["O", "4a", 0.0666, 0.4412, 0.752], ["O", "4a", 0.1811, 0.697, 0.9279], ["O", "4a", 0.2327, 0.2162, 0.7499]], "relaxed_in": "r²SCAN", "starting_structure": "a guess, made by putting other elements into another crystal's structure, and relaxing or resizing it with learned potentials"}, "ground_state": {"method": "r²SCAN", "program": "dft", "energy_above_hull_meV_per_atom": 220, "magnetic_order": "none"}, "notes_on_the_results": {"notes": ["Every transition is moved up by 0.57 eV, which makes the least direct gap 4.33 eV, as in HSE06. The band gap in HSE06 is 4.12 eV, and without phonons nothing is absorbed between the two.", "The transition across r²SCAN's least direct gap, at a point near k = (0.05, 0, 0.21), is weak: its Kane energy 2|p|²/m is 0.91 eV, as a mean over polarisations (0.02 along a, 2.7 along b and 0.00 along c). The first transition at that point whose mean Kane energy is 1 eV or more lies 0.46 eV higher. But absorption is strong just above that gap, so the transition across the least direct gap doesn't describe the edge.", "The polarisations' onsets lie close together: their spread, from where one reaches 1 per μm to where all do, is 0.03 eV.", "Up to 11 eV, the mean ε₂, smoothed by 0.1 eV, has peaks of 5.8 at 5.3 eV, 4.8 at 7.7 eV and 4.2 at 8.8 eV.", "Spin–orbit coupling, which is left out, narrows the least direct gap by 0.07 eV, and may move the onsets by as much.", "The onsets share the error of HSE06's gap. In our tests on crystals other than halides to which it gave 4 to 6 eV, HSE06 missed 14 measured band gaps by 0.4 eV on average, nearly always too narrow, and 28 edges of absorption by as much, either way."]}, "run_times": {"this_property": ["HSE06 single point with band energies (28 atoms, 12 k-points, bands at 8 k-points): 42 s on 16 vCPUs (AMD EPYC).", "r²SCAN single point with independent-particle optics (28 atoms, 54 k-points, 206 bands, k·p interpolation between the k-points): 2.3 min on 4 vCPUs (AMD EPYC).", "r²SCAN single point with independent-particle optics (28 atoms, 54 k-points, 1 k-point for the optics, 52 empty bands): 77 s on 4 vCPUs (Intel Xeon).", "Together these used 25 vCPU-minutes."]}}